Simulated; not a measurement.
{"series": "on α-cristobalite SiO₂(101) with 4.9 single silanols per nm²: first FeL₂ binds at O–H and loses L as HL; and in this step H₂ replaces the grafted group's L with H, releasing HL", "what_changes": "the ligand L", "about": "These values are gathered from the members' own records, and the series may have further members that aren't given here. A pair of members is compared in the methods that have both. The methods disagree on it if two put it in opposite orders, each by more than any stated margin, and it's otherwise too close to tell if one is within that margin. Signs are counted likewise. A percentage is null where the mean size is within the margin. Agreement between methods doesn't show that they're right.", "quantities": [{"quantity": "the barrier from the lowest earlier minimum on the surface to the saddle, in eV", "methods_and_checks": ["Plane-wave PAW DFT on slabs in the DFT code, with no zero-point terms. A learned potential proposed the structures, r²SCAN+rVV10 converged them, and any other method is a single point on those. This sort of step missed our check against measurements. Against 4 measured apparent activation energies, of silanes with silica's OH and of water with Al–CH₃, with zero-point terms added, r²SCAN+rVV10 was off by 0.27 eV on average (31% of their mean size), and too low in 2. On the same structures the error was 0.26 eV (30%) in HSE06-D3(BJ), 0.28 eV (33%) in rev-vdW-DF2, 0.48 eV (56%) in RPBE. Of 5 differences over 0.3 eV between those cases, r²SCAN+rVV10 had the right sign in 3, and was off by 0.45 eV (55%) on average. One reference was measured in supercritical CO₂, and one is our slope through two measured rates. No barrier of a metal precursor, or on a nitride, was checked. As a rough test of energies, one molecule's ligand exchanges in r²SCAN+rVV10 released this share of a whole cycle's measured heat, which includes the film's condensation: 72% for Al₂O₃. RPBE has no dispersion term, so can put a state that dispersion binds, as it does a large adsorbed molecule, far too high. The methods' agreement is therefore also counted without it."], "members": [{"member": "Cp", "r²SCAN+rVV10": 1.08, "HSE06-D3(BJ)": 1.15, "rev-vdW-DF2": 1.01, "RPBE": 0.91, "ωB97M-V": 1.41}, {"member": "iPr-amd", "note": "Its own record lists a doubt.", "r²SCAN+rVV10": 0.67, "HSE06-D3(BJ)": 0.71, "rev-vdW-DF2": 0.64, "RPBE": 0.44, "ωB97M-V": 0.83}], "agreement": {"margin": 0.03, "all methods but RPBE": {"on_each_member's_sign": {"agree": 2, "disagree": 0}, "on_each_pair's_order": {"agree": 1, "disagree": 0}}, "all methods": {"on_each_member's_sign": {"agree": 2, "disagree": 0}, "on_each_pair's_order": {"agree": 1, "disagree": 0}}, "HSE06-D3(BJ) against r²SCAN+rVV10": {"on_each_member's_sign": {"agree": 2, "disagree": 0}, "on_each_pair's_order": {"agree": 1, "disagree": 0}, "mean_difference": 0.055, "mean_absolute_difference_as_percent_of_the_mean_size": 6.3, "mean_absolute_difference_in_changes_between_members_as_percent_of_their_mean_size": 7.3}, "rev-vdW-DF2 against r²SCAN+rVV10": {"on_each_member's_sign": {"agree": 2, "disagree": 0}, "on_each_pair's_order": {"agree": 1, "disagree": 0}, "mean_difference": -0.05, "mean_absolute_difference_as_percent_of_the_mean_size": 5.7, "mean_absolute_difference_in_changes_between_members_as_percent_of_their_mean_size": 9.8}, "ωB97M-V against r²SCAN+rVV10": {"on_each_member's_sign": {"agree": 2, "disagree": 0}, "on_each_pair's_order": {"agree": 1, "disagree": 0}, "mean_difference": 0.245, "mean_absolute_difference_as_percent_of_the_mean_size": 28.0, "mean_absolute_difference_in_changes_between_members_as_percent_of_their_mean_size": 41.5}, "RPBE against r²SCAN+rVV10": {"on_each_member's_sign": {"agree": 2, "disagree": 0}, "on_each_pair's_order": {"agree": 1, "disagree": 0}, "mean_difference": -0.2, "mean_absolute_difference_as_percent_of_the_mean_size": 22.9, "mean_absolute_difference_in_changes_between_members_as_percent_of_their_mean_size": 14.6}}}, {"quantity": "the largest rise on the whole way from the reactants to the products, any desorption included, in eV", "methods_and_checks": ["Plane-wave PAW DFT on slabs in the DFT code, with no zero-point terms. A learned potential proposed the structures, r²SCAN+rVV10 converged them, and any other method is a single point on those. This sort of step missed our check against measurements. Against 4 measured apparent activation energies, of silanes with silica's OH and of water with Al–CH₃, with zero-point terms added, r²SCAN+rVV10 was off by 0.27 eV on average (31% of their mean size), and too low in 2. On the same structures the error was 0.26 eV (30%) in HSE06-D3(BJ), 0.28 eV (33%) in rev-vdW-DF2, 0.48 eV (56%) in RPBE. Of 5 differences over 0.3 eV between those cases, r²SCAN+rVV10 had the right sign in 3, and was off by 0.45 eV (55%) on average. One reference was measured in supercritical CO₂, and one is our slope through two measured rates. No barrier of a metal precursor, or on a nitride, was checked. As a rough test of energies, one molecule's ligand exchanges in r²SCAN+rVV10 released this share of a whole cycle's measured heat, which includes the film's condensation: 72% for Al₂O₃. RPBE has no dispersion term, so can put a state that dispersion binds, as it does a large adsorbed molecule, far too high. The methods' agreement is therefore also counted without it."], "members": [{"member": "Cp", "r²SCAN+rVV10": 1.38, "HSE06-D3(BJ)": 1.18, "rev-vdW-DF2": 1.28, "RPBE": 1.1, "ωB97M-V": 1.41}, {"member": "iPr-amd", "note": "Its own record lists a doubt.", "r²SCAN+rVV10": 1.69, "HSE06-D3(BJ)": 1.68, "rev-vdW-DF2": 1.57, "RPBE": 0.57, "ωB97M-V": 1.69}], "agreement": {"margin": 0.03, "all methods but RPBE": {"on_each_member's_sign": {"agree": 2, "disagree": 0}, "on_each_pair's_order": {"agree": 1, "disagree": 0}}, "all methods": {"on_each_member's_sign": {"agree": 2, "disagree": 0}, "on_each_pair's_order": {"agree": 0, "disagree": 1}}, "HSE06-D3(BJ) against r²SCAN+rVV10": {"on_each_member's_sign": {"agree": 2, "disagree": 0}, "on_each_pair's_order": {"agree": 1, "disagree": 0}, "mean_difference": -0.105, "mean_absolute_difference_as_percent_of_the_mean_size": 6.8, "mean_absolute_difference_in_changes_between_members_as_percent_of_their_mean_size": 61.3}, "rev-vdW-DF2 against r²SCAN+rVV10": {"on_each_member's_sign": {"agree": 2, "disagree": 0}, "on_each_pair's_order": {"agree": 1, "disagree": 0}, "mean_difference": -0.11, "mean_absolute_difference_as_percent_of_the_mean_size": 7.2, "mean_absolute_difference_in_changes_between_members_as_percent_of_their_mean_size": 6.5}, "ωB97M-V against r²SCAN+rVV10": {"on_each_member's_sign": {"agree": 2, "disagree": 0}, "on_each_pair's_order": {"agree": 1, "disagree": 0}, "mean_difference": 0.015, "mean_absolute_difference_as_percent_of_the_mean_size": 1.0, "mean_absolute_difference_in_changes_between_members_as_percent_of_their_mean_size": 9.7}, "RPBE against r²SCAN+rVV10": {"on_each_member's_sign": {"agree": 2, "disagree": 0}, "on_each_pair's_order": {"agree": 0, "disagree": 1}, "mean_difference": -0.7, "mean_absolute_difference_as_percent_of_the_mean_size": 45.6, "mean_absolute_difference_in_changes_between_members_as_percent_of_their_mean_size": 271.0}}}, {"quantity": "the saddle's energy from the gas, in eV", "methods_and_checks": ["Plane-wave PAW DFT on slabs in the DFT code, with no zero-point terms. A learned potential proposed the structures, r²SCAN+rVV10 converged them, and any other method is a single point on those. This sort of step missed our check against measurements. Against 4 measured apparent activation energies, of silanes with silica's OH and of water with Al–CH₃, with zero-point terms added, r²SCAN+rVV10 was off by 0.27 eV on average (31% of their mean size), and too low in 2. On the same structures the error was 0.26 eV (30%) in HSE06-D3(BJ), 0.28 eV (33%) in rev-vdW-DF2, 0.48 eV (56%) in RPBE. Of 5 differences over 0.3 eV between those cases, r²SCAN+rVV10 had the right sign in 3, and was off by 0.45 eV (55%) on average. One reference was measured in supercritical CO₂, and one is our slope through two measured rates. No barrier of a metal precursor, or on a nitride, was checked. As a rough test of energies, one molecule's ligand exchanges in r²SCAN+rVV10 released this share of a whole cycle's measured heat, which includes the film's condensation: 72% for Al₂O₃. RPBE has no dispersion term, so can put a state that dispersion binds, as it does a large adsorbed molecule, far too high. The methods' agreement is therefore also counted without it."], "members": [{"member": "Cp", "r²SCAN+rVV10": 1.02, "HSE06-D3(BJ)": 1.09, "rev-vdW-DF2": 1.0, "RPBE": 1.1, "ωB97M-V": 1.36}, {"member": "iPr-amd", "note": "Its own record lists a doubt.", "r²SCAN+rVV10": 0.59, "HSE06-D3(BJ)": 0.61, "rev-vdW-DF2": 0.57, "RPBE": 0.48, "ωB97M-V": 0.74}], "agreement": {"margin": 0.03, "all methods but RPBE": {"on_each_member's_sign": {"agree": 2, "disagree": 0}, "on_each_pair's_order": {"agree": 1, "disagree": 0}}, "all methods": {"on_each_member's_sign": {"agree": 2, "disagree": 0}, "on_each_pair's_order": {"agree": 1, "disagree": 0}}, "HSE06-D3(BJ) against r²SCAN+rVV10": {"on_each_member's_sign": {"agree": 2, "disagree": 0}, "on_each_pair's_order": {"agree": 1, "disagree": 0}, "mean_difference": 0.045, "mean_absolute_difference_as_percent_of_the_mean_size": 5.6, "mean_absolute_difference_in_changes_between_members_as_percent_of_their_mean_size": 11.6}, "rev-vdW-DF2 against r²SCAN+rVV10": {"on_each_member's_sign": {"agree": 2, "disagree": 0}, "on_each_pair's_order": {"agree": 1, "disagree": 0}, "mean_difference": -0.02, "mean_absolute_difference_as_percent_of_the_mean_size": 2.5, "mean_absolute_difference_in_changes_between_members_as_percent_of_their_mean_size": 0.0}, "ωB97M-V against r²SCAN+rVV10": {"on_each_member's_sign": {"agree": 2, "disagree": 0}, "on_each_pair's_order": {"agree": 1, "disagree": 0}, "mean_difference": 0.245, "mean_absolute_difference_as_percent_of_the_mean_size": 30.4, "mean_absolute_difference_in_changes_between_members_as_percent_of_their_mean_size": 44.2}, "RPBE against r²SCAN+rVV10": {"on_each_member's_sign": {"agree": 2, "disagree": 0}, "on_each_pair's_order": {"agree": 1, "disagree": 0}, "mean_difference": -0.015, "mean_absolute_difference_as_percent_of_the_mean_size": 11.8, "mean_absolute_difference_in_changes_between_members_as_percent_of_their_mean_size": 44.2}}}, {"quantity": "the adsorption energy, in eV", "methods_and_checks": ["Plane-wave PAW DFT on slabs in the DFT code, with no zero-point terms. A learned potential proposed the structures, r²SCAN+rVV10 converged them, and any other method is a single point on those. This sort of step missed our check against measurements. Against 4 measured apparent activation energies, of silanes with silica's OH and of water with Al–CH₃, with zero-point terms added, r²SCAN+rVV10 was off by 0.27 eV on average (31% of their mean size), and too low in 2. On the same structures the error was 0.26 eV (30%) in HSE06-D3(BJ), 0.28 eV (33%) in rev-vdW-DF2, 0.48 eV (56%) in RPBE. Of 5 differences over 0.3 eV between those cases, r²SCAN+rVV10 had the right sign in 3, and was off by 0.45 eV (55%) on average. One reference was measured in supercritical CO₂, and one is our slope through two measured rates. No barrier of a metal precursor, or on a nitride, was checked. As a rough test of energies, one molecule's ligand exchanges in r²SCAN+rVV10 released this share of a whole cycle's measured heat, which includes the film's condensation: 72% for Al₂O₃. RPBE has no dispersion term, so can put a state that dispersion binds, as it does a large adsorbed molecule, far too high. The methods' agreement is therefore also counted without it."], "members": [{"member": "Cp", "r²SCAN+rVV10": -0.06, "HSE06-D3(BJ)": -0.05, "rev-vdW-DF2": -0.02, "RPBE": 0.19, "ωB97M-V": -0.05}, {"member": "iPr-amd", "note": "Its own record lists a doubt.", "r²SCAN+rVV10": -0.08, "HSE06-D3(BJ)": -0.1, "rev-vdW-DF2": -0.08, "RPBE": 0.04, "ωB97M-V": -0.09}], "agreement": {"margin": 0.03, "all methods but RPBE": {"on_each_member's_sign": {"agree": 1, "disagree": 0, "too_close_to_tell": 1}, "on_each_pair's_order": {"agree": 0, "disagree": 0, "too_close_to_tell": 1}}, "all methods": {"on_each_member's_sign": {"agree": 0, "disagree": 2}, "on_each_pair's_order": {"agree": 0, "disagree": 0, "too_close_to_tell": 1}}, "HSE06-D3(BJ) against r²SCAN+rVV10": {"on_each_member's_sign": {"agree": 2, "disagree": 0}, "on_each_pair's_order": {"agree": 0, "disagree": 0, "too_close_to_tell": 1}, "mean_difference": -0.005, "mean_absolute_difference_as_percent_of_the_mean_size": 21.4, "mean_absolute_difference_in_changes_between_members_as_percent_of_their_mean_size": null}, "rev-vdW-DF2 against r²SCAN+rVV10": {"on_each_member's_sign": {"agree": 1, "disagree": 0, "too_close_to_tell": 1}, "on_each_pair's_order": {"agree": 0, "disagree": 0, "too_close_to_tell": 1}, "mean_difference": 0.02, "mean_absolute_difference_as_percent_of_the_mean_size": 28.6, "mean_absolute_difference_in_changes_between_members_as_percent_of_their_mean_size": null}, "ωB97M-V against r²SCAN+rVV10": {"on_each_member's_sign": {"agree": 2, "disagree": 0}, "on_each_pair's_order": {"agree": 0, "disagree": 0, "too_close_to_tell": 1}, "mean_difference": 0.0, "mean_absolute_difference_as_percent_of_the_mean_size": 14.3, "mean_absolute_difference_in_changes_between_members_as_percent_of_their_mean_size": null}, "RPBE against r²SCAN+rVV10": {"on_each_member's_sign": {"agree": 0, "disagree": 2}, "on_each_pair's_order": {"agree": 0, "disagree": 0, "too_close_to_tell": 1}, "mean_difference": 0.185, "mean_absolute_difference_as_percent_of_the_mean_size": 264.3, "mean_absolute_difference_in_changes_between_members_as_percent_of_their_mean_size": null}}}, {"quantity": "the reaction energy, in eV", "methods_and_checks": ["Plane-wave PAW DFT on slabs in the DFT code, with no zero-point terms. A learned potential proposed the structures, r²SCAN+rVV10 converged them, and any other method is a single point on those. This sort of step missed our check against measurements. Against 4 measured apparent activation energies, of silanes with silica's OH and of water with Al–CH₃, with zero-point terms added, r²SCAN+rVV10 was off by 0.27 eV on average (31% of their mean size), and too low in 2. On the same structures the error was 0.26 eV (30%) in HSE06-D3(BJ), 0.28 eV (33%) in rev-vdW-DF2, 0.48 eV (56%) in RPBE. Of 5 differences over 0.3 eV between those cases, r²SCAN+rVV10 had the right sign in 3, and was off by 0.45 eV (55%) on average. One reference was measured in supercritical CO₂, and one is our slope through two measured rates. No barrier of a metal precursor, or on a nitride, was checked. As a rough test of energies, one molecule's ligand exchanges in r²SCAN+rVV10 released this share of a whole cycle's measured heat, which includes the film's condensation: 72% for Al₂O₃. RPBE has no dispersion term, so can put a state that dispersion binds, as it does a large adsorbed molecule, far too high. The methods' agreement is therefore also counted without it."], "members": [{"member": "Cp", "r²SCAN+rVV10": 1.32, "HSE06-D3(BJ)": 1.12, "rev-vdW-DF2": 1.26, "RPBE": 0.89, "ωB97M-V": 1.14}, {"member": "iPr-amd", "note": "Its own record lists a doubt.", "r²SCAN+rVV10": 1.42, "HSE06-D3(BJ)": 1.37, "rev-vdW-DF2": 1.35, "RPBE": 0.42, "ωB97M-V": 1.41}], "agreement": {"margin": 0.03, "all methods but RPBE": {"on_each_member's_sign": {"agree": 2, "disagree": 0}, "on_each_pair's_order": {"agree": 1, "disagree": 0}}, "all methods": {"on_each_member's_sign": {"agree": 2, "disagree": 0}, "on_each_pair's_order": {"agree": 0, "disagree": 1}}, "HSE06-D3(BJ) against r²SCAN+rVV10": {"on_each_member's_sign": {"agree": 2, "disagree": 0}, "on_each_pair's_order": {"agree": 1, "disagree": 0}, "mean_difference": -0.125, "mean_absolute_difference_as_percent_of_the_mean_size": 9.1, "mean_absolute_difference_in_changes_between_members_as_percent_of_their_mean_size": 150.0}, "rev-vdW-DF2 against r²SCAN+rVV10": {"on_each_member's_sign": {"agree": 2, "disagree": 0}, "on_each_pair's_order": {"agree": 1, "disagree": 0}, "mean_difference": -0.065, "mean_absolute_difference_as_percent_of_the_mean_size": 4.7, "mean_absolute_difference_in_changes_between_members_as_percent_of_their_mean_size": 10.0}, "ωB97M-V against r²SCAN+rVV10": {"on_each_member's_sign": {"agree": 2, "disagree": 0}, "on_each_pair's_order": {"agree": 1, "disagree": 0}, "mean_difference": -0.095, "mean_absolute_difference_as_percent_of_the_mean_size": 6.9, "mean_absolute_difference_in_changes_between_members_as_percent_of_their_mean_size": 170.0}, "RPBE against r²SCAN+rVV10": {"on_each_member's_sign": {"agree": 2, "disagree": 0}, "on_each_pair's_order": {"agree": 0, "disagree": 1}, "mean_difference": -0.715, "mean_absolute_difference_as_percent_of_the_mean_size": 52.2, "mean_absolute_difference_in_changes_between_members_as_percent_of_their_mean_size": 570.0}}}]}